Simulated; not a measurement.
{"material": "amorphous Hf₃₇Ta₃₁Al₂₅Zr₇ oxide", "nominal_atomic_percent": {"Al": 8.25, "Hf": 12.21, "O": 67.0, "Ta": 10.23, "Zr": 2.31}, "how_its_cells_were_made": "The learned potential PET-MAD-S 1.6 cooled 6 melts of about 98 atoms (starting temperature 4300 to 4500 K) at 95 to 98 K/ps, with its pressure corrected to DFT's, to 45% of their starting temperature, and then to 300 K in a few ps. VASP, in r²SCAN+rVV10 without spin, then relaxed each glass's atoms and volume at 0 K. Springs kept the hot anions from pairing. So fast a quench leaves more disorder than a real glass has, and the composition may really crystallise or unmix.", "cell": "Number 5 of 6. One cell's values scatter about the glass's.", "atoms_in_the_cell": {"Al": 8, "Hf": 12, "O": 65, "Ta": 10, "Zr": 2}, "structure": {"method": "A learned potential's quench, last relaxed in r²SCAN+rVV10 by our DFT code.", "cubic_cell_side_angstrom": 10.748, "positions_angstrom": {"Al": [[0.62, 1.93, 8.37], [8.55, 6.02, 1.32], [3.08, 0.22, 7.44], [6.85, 0.58, 1.32], [8.53, 9.51, 7.89], [10.66, 8.02, 5.81], [2.52, 6.95, 6.79], [10.07, 7.96, 10.0]], "Hf": [[8.62, 2.72, 10.6], [1.6, 2.72, 1.46], [10.26, 5.11, 3.75], [3.21, 0.54, 10.33], [7.51, 8.46, 4.9], [7.13, 8.21, 10.54], [7.62, 3.05, 3.47], [5.16, 8.77, 8.03], [4.64, 9.29, 2.16], [10.43, 8.32, 2.32], [10.33, 0.04, 0.02], [1.68, 10.49, 4.33]], "O": [[10.25, 4.83, 8.46], [3.03, 5.98, 10.12], [10.14, 2.47, 1.5], [8.06, 1.15, 2.94], [8.93, 7.79, 0.72], [8.33, 0.63, 0.26], [9.68, 9.51, 9.21], [3.84, 1.83, 7.67], [2.57, 3.38, 5.68], [4.32, 7.24, 2.36], [10.11, 10.41, 2.12], [5.23, 7.67, 9.92], [6.53, 7.88, 6.69], [8.58, 7.08, 9.16], [1.19, 8.03, 6.98], [10.14, 6.24, 2.14], [1.46, 4.93, 3.19], [3.24, 2.53, 0.28], [4.57, 10.09, 6.43], [5.04, 4.7, 0.94], [6.43, 6.4, 4.67], [8.39, 0.47, 7.52], [7.05, 2.63, 1.28], [1.06, 4.23, 0.25], [2.65, 7.0, 5.02], [9.68, 3.14, 4.0], [7.87, 3.34, 8.88], [6.3, 5.76, 8.62], [1.74, 0.59, 8.7], [5.78, 8.95, 3.92], [0.55, 6.81, 9.7], [3.85, 10.04, 8.81], [4.46, 4.18, 8.97], [7.13, 10.52, 5.27], [4.84, 4.48, 6.22], [8.68, 8.19, 3.43], [5.29, 1.05, 0.19], [6.97, 9.3, 8.8], [2.01, 0.28, 6.07], [1.18, 1.41, 3.25], [5.75, 3.65, 3.31], [8.65, 4.82, 0.01], [4.07, 5.2, 3.7], [7.86, 5.34, 6.77], [6.79, 6.58, 1.1], [3.54, 10.08, 3.78], [10.17, 1.81, 9.63], [3.29, 2.78, 2.8], [3.34, 9.86, 0.87], [9.08, 8.68, 6.39], [5.52, 0.63, 2.7], [10.4, 2.34, 6.95], [10.35, 6.4, 5.13], [9.94, 0.56, 4.89], [1.38, 0.93, 0.56], [6.47, 9.52, 1.14], [1.76, 3.26, 8.58], [2.26, 5.41, 7.62], [0.41, 8.96, 4.34], [7.57, 2.64, 5.43], [4.25, 7.1, 7.3], [1.65, 7.79, 2.43], [4.84, 1.81, 5.01], [0.32, 8.95, 0.43], [8.04, 4.99, 2.84]], "Ta": [[8.94, 1.55, 6.17], [9.98, 1.28, 3.08], [8.44, 5.17, 8.64], [1.27, 5.19, 9.39], [6.08, 5.98, 6.62], [3.97, 3.41, 4.48], [5.34, 10.73, 4.76], [3.37, 3.59, 7.53], [2.63, 6.49, 3.29], [4.82, 5.69, 10.07]], "Zr": [[4.93, 2.62, 1.41], [5.86, 5.78, 2.79]]}}, "density": {"method": "The volume that VASP's r²SCAN+rVV10 gave after the learned potential's quench.", "known_error": "It was 4% from the measured density (root mean square) in 45 oxide glasses and dense films.", "g_per_cm3": 7.21}, "thermal_conductivity": {"method": "Calculated by the harmonic theory of Allen and Feldman, in r²SCAN+rVV10 without spin, by our plane-wave PAW DFT code. That relaxed the cell's atoms again at its volume, to 0.003 eV/Å, and found its force constants by perturbation theory, at 500 eV and Γ. They were interpolated to 4×4×4 wavevectors, with the long-ranged forces of the Born charges. A mode's diffusivity sums its couplings to the others by the heat flux, and we gave that sum's delta function a Gaussian's standard deviation of 1.2 meV, which is four spacings of the lower half of the modes. The modes have Bose–Einstein statistics, and the structure is frozen at every temperature. Anharmonicity, the long free paths of sound waves, any electrons' heat and a film's interfaces are left out.", "known_error": "It usually reads low, and it failed its check on films. For about 55 bulk oxide glasses at room temperature, it gave a median 0.8 of the measured value, and 0.65 to 1.1 for eight in ten. About a quarter of those were measured as diffusivities, which we multiplied by our own heat capacities. For 19 oxide and nitride films the median was 0.8 too, but that range was 0.5 to 1.6, and it predicted the changes between one laboratory's films no better than assuming none. In–Zn and In–Ga–Zn oxides read 0.45 to 0.75, and no oxide of Hf or Zr could be checked. Other temperatures are nearly unchecked, and the cold values can be much lower still, as Si₃N₄'s was at 100 K.", "at_300_k_w_per_m_k": 0.708, "along_x_y_and_z_at_300_k_w_per_m_k": [0.757, 0.674, 0.692], "by_temperature_w_per_m_k": {"100 K": 0.342, "150 K": 0.472, "200 K": 0.573, "250 K": 0.65, "300 K": 0.708, "400 K": 0.783, "500 K": 0.826, "600 K": 0.853}}, "dielectric_response": {"method": "Perturbation theory in r²SCAN+rVV10 by our DFT code, on a shifted 2×2×2 mesh, with the ions' part from the harmonic modes at Γ. One soft mode can dominate that part in a cell.", "known_error": "These weren't themselves checked against measurements. In 356 oxide cells both constants were a median 2% above those of a method in VASP, whose static constant erred by about 25% against measured oxides. That one was 1.6 to 1.8 times too high for five of nine films with much La or Zr, and only 0.4 to 0.6 of the four highest measured constants, those of Nb₂O₅, SrTa₂O₆, LaLuO₃ and a bismuth borate.", "electronic_dielectric_constant": 3.92, "static_dielectric_constant": 15.3, "mean_born_charges_e": {"Al": 3.14, "Hf": 4.83, "O": -2.31, "Ta": 5.71, "Zr": 4.98}}, "run_times": ["r²SCAN+rVV10 relaxation, perturbation theory with a field and Allen–Feldman sums in our DFT code (97 atoms): 505 s on 16 vCPUs (AMD EPYC)."]}